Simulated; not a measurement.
{"formula": "CaBi4S7", "space_group": "Cm", "property": "band gap under pressure", "method": {"name": "r²SCAN+rVV10, from cells of slightly less and more volume with the shape and atoms relaxed, at 0 K", "program": "dft", "known_error": "In our tests of r²SCAN on nine mostly stiff crystals without moments, the gap's dE/d ln V was on average 1.0 eV from the measured one and its dE/dP 7 meV per GPa, though a soft crystal's error per GPa can be many times that."}, "notes": ["The slopes leave out spin–orbit coupling, which can change them.", "The remaining notes are on the crystal's structure and ground state.", "Without spin–orbit coupling, the gap in r²SCAN+rVV10 of a compound of Pb, Bi or Po can be far wider than the real one, as it is in PbTe and Bi₂Te₃.", "With spin–orbit coupling a gap in r²SCAN+rVV10 is usually too narrow, so it needn't be nearer the real one than the gap without."], "caution": "Some of these results are doubtful; see the notes after them.", "structure": {"cell": {"a": 13.419, "b": 3.987, "c": 11.855, "beta": 104.1}, "sites": [["Ca", "2a", 0, 0, 0], ["Bi", "2a", 0.1259, 0, 0.4453], ["Bi", "2a", 0.2505, 0, 0.8616], ["Bi", "2a", 0.425, 0, 0.5844], ["Bi", "2a", 0.767, 0, 0.1867], ["S", "2a", 0.0703, 0, 0.656], ["S", "2a", 0.1399, 0, 0.2152], ["S", "2a", 0.3804, 0, 0.072], ["S", "2a", 0.4801, 0, 0.3836], ["S", "2a", 0.6421, 0, 0.9705], ["S", "2a", 0.7868, 0, 0.4591], ["S", "2a", 0.8569, 0, 0.7868]], "relaxed_in": "r²SCAN+rVV10", "starting_structure": "a calculated one from the Alexandria database"}, "values": {"gap_slope_with_pressure_meV_per_GPa": -29.2, "gap_slope_with_log_volume_eV": 1.05, "least_direct_gap_slope_with_log_volume_eV": 1.42, "hydrostatic_bulk_modulus_GPa": 35.9}, "ground_state": {"method": "r²SCAN+rVV10", "program": "dft", "energy_above_hull_meV_per_atom": 24, "band_gap_eV": 1.37, "band_gap_with_spin_orbit_eV": 0.71, "magnetic_order": "none"}, "notes_on_the_results": {"notes": ["With 2% less and more volume (steps of 0.02 in ln V), and the shape and atoms relaxed, the pressure changes by +0.77 and −0.66 GPa, which is a bulk modulus of 35.9 GPa. Each 1% of volume changes a by 0.30%, b by 0.22% and c by 0.43%, and the angles too.", "The r²SCAN+rVV10 gap changes by −21 meV when squeezed and by +21 meV when stretched, so dE/d ln V is 1.05 eV and dE/dP is −29.2 meV per GPa.", "The least direct gap changes by −27 meV when squeezed and by +30 meV when stretched, so its dE/d ln V is 1.42 eV and its dE/dP is −39.6 meV per GPa.", "Its elastic constants didn't settle whether the structure is mechanically stable, and these results are for it with its symmetry kept."]}, "run_times": {"this_property": ["r²SCAN+rVV10 relaxation in a fixed cell, 9 runs (12 atoms, 150 k-points): from 27 s (4 steps) to 56 s (7 steps) on 16 vCPUs (AMD EPYC), summing to 5.7 min.", "r²SCAN+rVV10 single point with band energies, 3 runs (12 atoms, 36 k-points, bands at 54 k-points): 12 to 13 s each on 16 vCPUs (AMD EPYC), summing to 38 s.", "Together these used 1.7 vCPU-hours."]}}